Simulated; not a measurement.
{"title": "A matched pair for the selective deposition of HfO₂: HfCp₂Me₂, with EtOH as the inhibitor, on Cu(111) and on HfO₂", "precursor": "HfCp₂Me₂ [bis(cyclopentadienyl)dimethylhafnium]", "inhibitor": "EtOH [ethanol]", "co-reactant": "H₂O [water]", "series": ["Selective deposition: each precursor, after EtOH [ethanol], on two surfaces. The first is bare Cu(111), and the second is amorphous HfO₂ with 6.7 OH per nm²", "Selective deposition: HfCp₂Me₂ [bis(cyclopentadienyl)dimethylhafnium], after each inhibitor, on two surfaces. The first is bare Cu(111), and the second is amorphous HfO₂ with 6.7 OH per nm²"], "method": "Plane-wave PAW DFT, on periodic slabs. Learned potentials quenched any glass and proposed the poses and paths, and r²SCAN+rVV10 refined the lowest, so it gives the structures, bond lengths and charges. The other functionals' energies are single points on those structures, with hybrids only where the slab has a gap. A lower pose or path may exist, and only a few sorts of first reaction were searched. On a layer those were up to three sorts at what is left of the surface, and one attack on the inhibitor.", "known_errors": "Such calculations failed our test of whether they predict a measured selectivity. A kinetic rule, which we fixed beforehand, turned their energies into a call of growth on one surface, on the other, or with no selectivity. It was right for 22 of 50 published cases (44%), where always saying “no selectivity” is right for 25. Of the 25 selective cases it got 6 and had 3 backwards, and it called 9 of the other 25 selective. Where all the functionals agreed it was right for 19 of 38. On 24 further cases it got 11, as does that same guess. This tests the slabs, the energies and that rule together, and says nothing of any one energy's accuracy. The simpler comparisons of rates that are given here weren't tested themselves, and neither they nor the methods' agreement should be read as a forecast of whether or where a film grows. Each surface is one small, ideal patch, which is taken to stay as it is. A rate is that of the most reactive site that was found, however scarce, so a face with few such sites can seem as reactive as one with many. Steps, grain boundaries, dirt, later reactions, the precursor's decomposition in the gas and the growth of nuclei are left out, so a ratio of first steps' rates isn't a film's selectivity. This method's transition states missed our check against measurements: r²SCAN+rVV10 put 18 of 19, mostly of small molecules on silicon and metals, lower against the gas than experiments do, and was off by 0.38 eV on average (76% of their mean size, or 3.7 decades in a rate at 250 °C), and rev-vdW-DF2 by 0.30 eV (59%). A second check judged r²SCAN+rVV10's mean errors by pass marks that we fixed beforehand. Its measurements are mostly of small molecules, and its desorptions mostly of weakly bound ones, near 200 K. The 55 free-energy barriers to desorption from metals were 22% off, mostly too high, which passes, but is no better than guessing one value for all (rev-vdW-DF2 was 30% off, mostly too low, and misses). Without Au and Ag r²SCAN+rVV10's error is 32%, which would miss. The 31 on bare oxides and graphite were 18% off, which passes (rev-vdW-DF2 was 29% off, and misses). The 20 prefactors of desorption were 1.5 decades off, mostly too high, which only just passes, but is no better than guessing one value for all. The 16 free-energy barriers to a first reaction on metals were 26% off, mostly too low, which misses (rev-vdW-DF2 was 26% off, mostly too low, and misses). The 14 free-energy barriers to a layer's decomposition on metals were 51% off, mostly too high, which misses, and is no better than guessing one value for all (rev-vdW-DF2 was 50% off, and misses). The worst was four times too high, in a perfect layer that left its fragments no free site, and 3 more layers gave no value. The 10 chances that a precursor reacts at a collision were 4.2 decades off, too high in 8, which misses, and is no better than guessing one value for all (rev-vdW-DF2 was 4.0 decades off, too high in 8, and misses). About half of those references are our estimates from the dose that saturates a face, whereas the calculation is for its best site. The 12 chances that H₂ or CH₄ reacts at a collision with a metal were 1.6 decades off, too high in 12, which passes (rev-vdW-DF2 was 1.0 decades off, too high in 10, and passes). The 43 full layers' densities were 27% off, which misses. On metals the outcome was right for 42 of 43 molecules that react on heating, and 18 of 27 that leave whole, which misses. Another 5 of its slowest cases hadn't ended. No rate was checked for a precursor of Mo, Ru or Hf, on a native oxide, or for any precursor on a layer.", "definitions": "Energies are electronic ones, in eV, with no zero-point term. A binding energy, a top and a reaction energy count from the surface and the molecule apart, and are negative where they lie lower. A reaction's top is its highest saddle, or what stands in for one, and its products may lie higher still. Its barrier is that top above the whole molecule's bound state, as it's given. No barrier was searched between that state and the gas or a path's start, so the desorption barrier is taken as the binding's size. A reaction's values are those of the site where its path was followed, and its product may lie lower at another. A table of the fastest reaction's rates takes each method's own fastest at each temperature. But on a layer each reaction's way in from the gas was followed too, and gives the top where it's the harder step. A layer's loss counts from the intact layer, with any co-reactant apart. It's that of one of the better-held molecules, so a weaker one may go sooner, and the last ones later. A method that has no value for it is given r²SCAN+rVV10's in the fates. Those and the uptakes are a freshly dosed layer's, before any co-reactant. A star marks what is bound to the surface, and ·H a molecule or ligand that has taken up a hydrogen.", "rates": {"about": "Rates are by transition-state theory, from each named method's energies on r²SCAN+rVV10's structures, with a value for each temperature. The spread is the range of the methods' logarithms. rev-vdW-DF2 and optB88-vdW are close kin, so their agreement shows little. Gases are ideal, with their translation, rigid rotation, symmetry number and spin. Calculated vibrations are r²SCAN+rVV10's harmonic ones, of the whole molecule and of the surface's light atoms that it engages. A small imaginary one counts as real, and any under 50 cm⁻¹ is raised to that. Estimated vibrations come from a rule of ours, which turns a gas's rigid motions into soft vibrations and is fitted to calculated ones, so their prefactors are only typical ones. On 919 calculated states, most of them outside that fit, it misses the free energy's thermal part by 12% on average (about 13-fold in a rate at 280 °C), and by far more with bulky ligands, so it's shifted to match a like calculated state where there is one. For a bulky precursor that is bonded or reacting on an insulator's layer, that shift instead comes from fits of ours to how tightly its structure is held, made on about 4,000 calculated states. With each face left out in turn, they miss those states' thermal part by 5% on average (about threefold in a rate at 250 °C). They're less sure in the most crowded states, and at a top that is no saddle. On a conductor's layer the same fits are used, and are less sure, since they were made on insulators. They're corrected there by half of their mean miss on the clean face, for that precursor or else for others. Every site is taken to cover 0.2 nm², to match the calculated one, to ignore its neighbours and to trap each molecule that strikes it while it's empty. Desorption follows from that by detailed balance. “At once” marks a constant over kT/h, about 10¹³ s⁻¹, where this theory fails and no spread is given. A reaction's rate is how fast an unreacted site is converted for good, if that were its only reaction. A product can fall back until its by-product leaves, or until a further step uses it up, which is assumed to take a second. Only the time that a site spends unreacted is counted, so a rate can exceed that step's. A layer's group that leaves as a molecule counts as lost only once it's in the gas. An H atom that splits off an arriving molecule on a metal is assumed not to return. The rate includes the wait for a molecule, so it can't exceed the collisions, and methods that all reach that limit may still differ on the barrier. Tunnelling, other conformers and a weakly bound molecule's free gliding are left out, so the spread isn't the whole error. These are single steps on an ideal face, and not rates of growth.", "celsius": [150, 250, 350], "pressures_Pa": {"precursor": 10, "inhibitor": 100, "co-reactant": 100}}, "surfaces": {"Cu(111)": {"is": "bare Cu(111)", "work_function_eV": {"r²SCAN+rVV10": 4.93}}, "HfO₂": {"is": "amorphous HfO₂ with 6.7 OH per nm²", "note": "This is one patch of 1.2 nm² of one glass, whose sites differ from each other and from other patches'.", "slab's_band_edges_from_the_vacuum_eV": {"r²SCAN+rVV10": {"highest_filled": -5.69, "lowest_empty": -1.4}, "HSE06-D3(BJ)": {"highest_filled": -6.39, "lowest_empty": -1.07}}}}, "precursor_on_the_clean_surfaces": {"Cu(111)": {"cell": "0.88 nm², 64 atoms before the gas, 4×4 k-points and 510 eV", "whole_molecule": {"shortest_distances_Å": {"its H to the face's Cu": 1.99}, "bader_charge_of_the_bound_molecule_e": 0.03, "binding_energy_eV": {"r²SCAN+rVV10": -0.93, "rev-vdW-DF2": -0.69, "optB88-vdW": -0.87, "spread": "0.24 eV (26%)"}, "vibrations": "calculated", "desorption": {"log10_prefactor_per_second_at_250_C": 17.3, "log10_rate_constant_per_second": {"r²SCAN+rVV10": [7.1, 9.0, 10.4], "rev-vdW-DF2": [9.9, 11.3, 12.3], "optB88-vdW": [7.8, 9.7, 10.9], "spread": [2.8, 2.3, 1.9]}}}, "fastest_reaction_by_r²SCAN+rVV10_at_250_C": {"equation": "HfCp₂Me₂ → C₁₂H₁₅Hf* + H*, by C–H scission", "doubts": ["Some of these results are doubtful; see the notes after them."], "sort": "scission of one of its C–H bonds", "lengths_at_its_top_Å": {"C–H, parting": 1.7}, "bader_charge_of_the_gas's_atoms_at_its_end_e": -0.74, "reaction_energy_eV": {"r²SCAN+rVV10": -0.82, "rev-vdW-DF2": -0.26, "optB88-vdW": -0.34, "spread": "0.56 eV (68%)"}, "vibrations": "calculated", "log10_prefactor_per_second_at_250_C": 12.9, "notes_on_the_results": {"doubts": ["By r²SCAN+rVV10 at 250 °C its H could return within a second, so its rate holds only if that H is carried off.", "Its reaction energy is that of a lower form of the product, to which no way was calculated."]}}, "other_reactions": [{"equation": "HfCp₂Me₂ → HfC₁₁H₁₃* + CH₃*", "doubts": ["Some of these results are doubtful; see the notes after them."], "r²SCAN+rVV10": {"reaction_energy_eV": -0.92}, "notes_on_the_results": {"doubts": ["Its top is a constrained structure, and no saddle.", "At 250 °C its product mostly falls back.", "On its path the molecule comes near its periodic image, so the values include that contact."]}}, {"equation": "HfCp₂Me₂ → Hf(C₅H₅)₂Me* + Me*", "doubts": ["Its top is the highest structure on the lowest way through all that DFT's search calculated, and may be no true saddle.", "Some of these results are doubtful; see the notes after them."], "r²SCAN+rVV10": {"reaction_energy_eV": -0.95}, "notes_on_the_results": {"doubts": ["At 250 °C its product mostly falls back.", "Its top has no imaginary vibration among the atoms that were moved, so it's very flat, or needs more of the face to move."]}}, {"equation": "HfCp₂Me₂ → Hf(C₅H₅)Me₂* + C₅H₅*", "doubts": ["Some of these results are doubtful; see the notes after them."], "r²SCAN+rVV10": {"reaction_energy_eV": -0.96}, "notes_on_the_results": {"doubts": ["At 250 °C its product mostly falls back.", "On its path the molecule comes near its periodic image, so the values include that contact."]}}]}}, "inhibitor_on_the_clean_surfaces": {"Cu(111)": {"cell": "0.88 nm², 64 atoms before the gas, 4×4 k-points and 540 eV", "whole_molecule": {"shortest_distances_Å": {"its O to the face's Cu": 2.19}, "bader_charge_of_the_bound_molecule_e": 0.0, "binding_energy_eV": {"r²SCAN+rVV10": -0.65, "rev-vdW-DF2": -0.46, "optB88-vdW": -0.53, "spread": "0.19 eV (29%)"}, "vibrations": "calculated", "desorption": {"log10_prefactor_per_second_at_250_C": 15.9, "log10_rate_constant_per_second": {"r²SCAN+rVV10": [9.3, 10.6, 11.4], "rev-vdW-DF2": [11.5, 12.3, 12.9], "optB88-vdW": [10.6, 11.7, 12.3], "spread": [2.2, 1.7, 1.5]}}}, "fastest_reaction_by_r²SCAN+rVV10_at_250_C": {"equation": "EtOH → OEt* + H*, by O–H scission", "doubts": ["Some of these results are doubtful; see the notes after them."], "sort": "scission of its O–H bond", "lengths_at_its_top_Å": {"O–H, parting": 1.39}, "bader_charge_of_the_gas's_atoms_at_its_end_e": -0.89, "reaction_energy_eV": {"r²SCAN+rVV10": -0.92, "rev-vdW-DF2": -0.46, "optB88-vdW": -0.5, "spread": "0.46 eV (50%)"}, "vibrations": "calculated", "log10_prefactor_per_second_at_250_C": 12.9, "notes_on_the_results": {"doubts": ["By r²SCAN+rVV10 at 250 °C its H could return within a second, so its rate holds only if that H is carried off.", "Its reaction energy is that of a lower form of the product, to which no way was calculated."]}}, "other_reactions": [{"equation": "EtOH → C₂H₅O* + H*, by C–H scission", "doubts": ["Some of these results are doubtful; see the notes after them."], "r²SCAN+rVV10": {"reaction_energy_eV": 0.14}, "notes_on_the_results": {"doubts": ["Its reaction energy is that of a lower form of the product, to which no way was calculated."]}}]}, "HfO₂": {"cell": "1.19 nm², 105 atoms before the gas, 1×1 k-points and 540 eV", "whole_molecule": {"shortest_distances_Å": {"its O to the face's Hf": 2.28, "its H to the face's O": 1.73}, "its_most_stretched_bond": "O–H, by 4%", "bader_charge_of_the_bound_molecule_e": 0.01, "binding_energy_eV": {"r²SCAN+rVV10": -1.2, "rev-vdW-DF2": -1.04, "optB88-vdW": -1.2, "HSE06-D3(BJ)": -1.16, "ωB97M-V": -1.21, "spread": "0.17 eV (14%)"}, "vibrations": "calculated", "desorption": {"log10_prefactor_per_second_at_250_C": 17.5, "log10_rate_constant_per_second": {"r²SCAN+rVV10": [4.4, 7.0, 8.6], "rev-vdW-DF2": [6.4, 8.5, 10.0], "optB88-vdW": [4.5, 7.0, 8.7], "HSE06-D3(BJ)": [4.9, 7.3, 9.0], "ωB97M-V": [4.4, 6.9, 8.6], "spread": [2.0, 1.6, 1.4]}}}, "fastest_reaction_by_r²SCAN+rVV10_at_250_C": {"equation": "OH* + EtOH → OEt* + H₂O", "sort": "condensation of its O–H with the face's O–H group", "lengths_at_its_top_Å": {"O–H, parting": 1.18, "H–O, forming": 1.24, "Hf–O, forming": 2.22}, "reaction_energy_with_the_by_product_in_the_gas_eV": {"r²SCAN+rVV10": -0.07, "rev-vdW-DF2": -0.04, "optB88-vdW": -0.09, "HSE06-D3(BJ)": -0.12, "ωB97M-V": -0.05, "spread": "0.08 eV"}, "desorption_barrier_of_the_by_product_eV": {"r²SCAN+rVV10": 0.97, "rev-vdW-DF2": 0.82, "optB88-vdW": 0.91, "HSE06-D3(BJ)": 0.85, "ωB97M-V": 0.98, "spread": "0.16 eV (16%)"}, "vibrations": "calculated", "log10_prefactor_per_second_at_250_C": 13.0}, "other_reactions": [{"equation": "EtOH → OEt* + H*, by O–H scission", "r²SCAN+rVV10": {"reaction_energy_eV": -1.04}, "notes_on_the_results": {"doubts": ["At 250 °C its product mostly falls back."]}}]}}, "inhibitor_layers": {"Cu(111)": {"form": "a layer of C₂H₅O from EtOH, held by O–Cu bonds (EtOH → C₂H₅O* + ½ H₂)", "molecules_in_the_cell": 7, "height_Å": 4.3, "bonds_to_the_face": {"O–Cu": {"for_each_molecule": 3.0, "mean_Å": 2.03}}, "share_of_the_face_hidden_from_above": 0.85, "widest_opening_from_above_Å": 1.5, "widest_opening_with_one_missing_Å": 2.9, "energy_of_adding_the_first_eV": {"r²SCAN+rVV10": -0.61, "rev-vdW-DF2": -0.32, "optB88-vdW": -0.41, "spread": "0.29 eV (48%)"}, "loss_by_heat": {"equation": "C₂H₅O* → C₂H₄O + H*", "reaction_energy_with_the_by_product_in_the_gas_eV": {"r²SCAN+rVV10": 1.18, "rev-vdW-DF2": 0.93, "optB88-vdW": 1.08, "spread": "0.25 eV (21%)"}, "vibrations": "calculated", "log10_rate_per_molecule_per_second": {"r²SCAN+rVV10": [2.8, 4.9, 6.3], "rev-vdW-DF2": [3.7, 5.6, 6.9], "optB88-vdW": [3.3, 6.6]}}, "loss_by_H₂O": {"equation": "C₂H₅O* + H₂O → EtOH + OH*", "doubts": ["Some of these results are doubtful; see the notes after them."], "reaction_energy_with_the_by_product_in_the_gas_eV": {"r²SCAN+rVV10": 0.48, "rev-vdW-DF2": 0.4, "optB88-vdW": 0.47, "spread": "0.08 eV (17%)"}, "vibrations": "calculated", "log10_rate_per_molecule_per_second": {"r²SCAN+rVV10": [1.3, 2.4, 2.9], "rev-vdW-DF2": [2.3, 3.0, 3.1], "optB88-vdW": [1.5, 2.5, 3.1], "spread": [1.0, 0.6, 0.2]}, "notes_on_the_results": {"doubts": ["This is of H₂O's binding. The face has rearranged under the bound molecule, in that 2 of its Cu–O bonds parted. The binding includes that, and no barrier to it was searched for."]}}}, "HfO₂": {"form": "a layer of C₂H₅O from EtOH, held by O–Hf bonds, in place of some of the face's OH (EtOH + OH* → C₂H₅O* + H₂O)", "molecules_in_the_cell": 7, "molecules_per_nm2": 5.9, "height_Å": 2.4, "bonds_to_the_face": {"O–Hf": {"for_each_molecule": 1.7, "mean_Å": 2.14}}, "share_of_the_face_hidden_from_above": 0.85, "widest_opening_from_above_Å": 3.0, "widest_opening_with_one_missing_Å": 3.3, "face's_protons_left_in_the_cell": {"O–H": 1}, "energy_of_adding_the_first_eV": {"r²SCAN+rVV10": -0.16, "rev-vdW-DF2": -0.15, "optB88-vdW": -0.19, "HSE06-D3(BJ)": -0.18, "ωB97M-V": -0.16, "spread": "0.04 eV (25%)"}, "loss_by_heat": {"equation": "C₂H₅O* + H* → EtOH", "reaction_energy_with_the_by_product_in_the_gas_eV": {"r²SCAN+rVV10": 1.13, "rev-vdW-DF2": 0.88, "optB88-vdW": 1.02, "HSE06-D3(BJ)": 1.08, "ωB97M-V": 1.12, "spread": "0.25 eV (22%)"}, "vibrations": "calculated", "log10_rate_per_molecule_per_second": {"r²SCAN+rVV10": [5.6, 8.0, 9.4], "rev-vdW-DF2": [8.4, 9.7, 10.4], "optB88-vdW": [6.9, 8.9, 10.0], "HSE06-D3(BJ)": [6.2, 8.4, 9.5], "ωB97M-V": [5.7, 7.9, 9.1], "spread": [2.8, 1.8, 1.3]}, "notes_on_the_results": {"doubts": ["The step C₂H₅O* + H* → EtOH uses up a cell's 1 remaining acidic H, so by itself it can take at most 1 of its 7 molecules, and only thins the layer."]}}, "loss_by_H₂O": {"equation": "C₂H₅O* + H₂O → EtOH + OH*", "reaction_energy_with_the_by_product_in_the_gas_eV": {"r²SCAN+rVV10": 0.16, "rev-vdW-DF2": 0.16, "optB88-vdW": 0.26, "HSE06-D3(BJ)": 0.21, "ωB97M-V": 0.21, "spread": "0.10 eV (62%)"}, "vibrations": "calculated", "log10_rate_per_molecule_per_second": {"r²SCAN+rVV10": [3.8, 5.2, 5.0], "rev-vdW-DF2": [4.8, 4.5, 4.1], "optB88-vdW": [3.3, 4.5, 4.5], "HSE06-D3(BJ)": [4.3, 4.2, 3.9], "ωB97M-V": [3.2, 4.5]}}}}, "precursor_on_a_full_layer": {"Cu(111)": {"note": "These take the layer as given, though r²SCAN+rVV10 doesn't show it to stay at 150 or 250 or 350 °C.", "cell": "1.48 nm², with 164 atoms in the slab and its layer, 2×2 k-points and a cutoff of 540 eV", "not_searched": ["The clean face's reaction HfCp₂Me₂ → C₁₂H₁₅Hf* + H*, by C–H scission wasn't searched here.", "The clean face's reaction HfCp₂Me₂ → Hf(C₅H₅)Me₂* + C₅H₅* wasn't searched here.", "The products of a reaction in which its Hf–C bond parts didn't keep their bonds as DFT relaxed them.", "The products of scission of its Hf–Me bond didn't keep their bonds as DFT relaxed them."], "whole_molecule": {"shortest_distances_Å": {"its H to an inhibitor's H": 2.12}, "height_of_its_Hf_above_the_undisturbed_layer's_highest_heavy_atom_Å": 3.8, "bader_charge_of_the_bound_molecule_e": -0.01, "binding_energy_eV": {"r²SCAN+rVV10": -0.58, "rev-vdW-DF2": -0.49, "optB88-vdW": -0.73, "spread": "0.24 eV (41%)"}, "vibrations": "estimated", "desorption": {"log10_rate_constant_per_second": {"r²SCAN+rVV10": [12.2, "at once", "at once"], "rev-vdW-DF2": ["at once", "at once", "at once"], "optB88-vdW": [10.4, 11.9, 12.8]}}}}, "HfO₂": {"note": "These take the layer as given, though r²SCAN+rVV10 doesn't show it to stay at 150 or 250 or 350 °C.", "cell": "1.19 nm², with 147 atoms in the slab and its layer, 1×1 k-points and a cutoff of 540 eV", "not_searched": ["The clean face's reaction HfCp₂Me₂ → Hf(C₅H₅)₂Me* + Me* wasn't searched here."], "whole_molecule": {"shortest_distances_Å": {"its H to an inhibitor's H": 2.09}, "height_of_its_Hf_above_the_undisturbed_layer's_highest_heavy_atom_Å": 1.2, "bader_charge_of_the_bound_molecule_e": 0.01, "binding_energy_eV": {"r²SCAN+rVV10": -0.7, "rev-vdW-DF2": -0.63, "optB88-vdW": -0.94, "HSE06-D3(BJ)": -0.78, "ωB97M-V": -0.82, "spread": "0.31 eV (44%)"}, "vibrations": "estimated", "desorption": {"log10_prefactor_per_second_at_250_C": 17.8, "log10_rate_constant_per_second": {"r²SCAN+rVV10": [10.8, 12.1, 13.0], "rev-vdW-DF2": [11.6, 12.8, "at once"], "optB88-vdW": [7.9, 9.8, 11.1], "HSE06-D3(BJ)": [9.9, 11.4, 12.4], "ωB97M-V": [9.4, 11.0, 12.1], "spread": [3.7, 3.0, null]}}}, "fastest_reaction_by_r²SCAN+rVV10_at_250_C": {"equation": "O–H* + HfCp₂Me₂ → O–Hf(C₅H₅)₂Me* + CH₄", "doubts": ["Its way in between the inhibitors wasn't followed all the way from the gas, and may have a higher point.", "Some of these results are doubtful; see the notes after them."], "sort": "exchange of its Me with the face's O–H", "lengths_at_its_top_Å": {"O–H, parting": 1.15, "Hf–C, parting": 2.55, "H–C, forming": 1.46, "Hf–O, forming": 2.27}, "reaction_energy_with_the_by_product_in_the_gas_eV": {"r²SCAN+rVV10": -0.12, "rev-vdW-DF2": -0.23, "optB88-vdW": -0.52, "HSE06-D3(BJ)": -0.23, "ωB97M-V": -0.13, "spread": "0.40 eV (333%)"}, "desorption_barrier_of_the_by_product_eV": {"r²SCAN+rVV10": 0.19, "rev-vdW-DF2": 0.18, "optB88-vdW": 0.26, "HSE06-D3(BJ)": 0.19, "ωB97M-V": 0.21, "spread": "0.08 eV (42%)"}, "vibrations": "estimated", "log10_prefactor_per_second_at_250_C": 11.3, "notes_on_the_results": {"doubts": ["Its saddle wasn't followed down to the reactants and the products.", "The search drew one of the face's own O atoms 3.7 Å up, and the energies include that. No barrier to that was calculated.", "The search drew one of the face's own O atoms 3.8 Å up in the products, and the energies include that. No barrier to that was calculated.", "Other bonds changed too, or an inhibitor was pushed up, and the energies include that."]}}, "other_reactions": [{"equation": "[C₂H₅O]* + HfCp₂Me₂ → Me* + [C₂H₅O]Hf(C₅H₅)₂Me, where the inhibitor's group is in square brackets", "doubts": ["Its way in between the inhibitors wasn't followed all the way from the gas, and may have a higher point.", "Some of these results are doubtful; see the notes after them."], "r²SCAN+rVV10": {"reaction_energy_with_the_by_product_in_the_gas_eV": 0.45}, "notes_on_the_results": {"doubts": ["Its saddle wasn't followed down to the reactants and the products."]}}]}}, "precursor_on_a_layer_with_one_molecule_missing": {"Cu(111)": {"note": "These take the layer as given, though r²SCAN+rVV10 doesn't show it to stay at 150 or 250 or 350 °C.", "cell": "1.48 nm², with 156 atoms in the slab and its layer, 2×2 k-points and a cutoff of 540 eV", "doubts": ["Some of these results are doubtful; see the notes after them."], "not_searched": ["The clean face's reaction HfCp₂Me₂ → C₁₂H₁₅Hf* + H*, by C–H scission wasn't searched here.", "The clean face's reaction HfCp₂Me₂ → Hf(C₅H₅)Me₂* + C₅H₅* wasn't searched here.", "The products of scission of its Hf–Me bond didn't keep their bonds as DFT relaxed them."], "whole_molecule": {"shortest_distances_Å": {"its C to the face's Cu": 2.95}, "height_of_its_Hf_above_the_undisturbed_layer's_highest_heavy_atom_Å": 1.9, "bader_charge_of_the_bound_molecule_e": -0.02, "binding_energy_eV": {"r²SCAN+rVV10": -0.72, "rev-vdW-DF2": -0.54, "optB88-vdW": -0.86, "spread": "0.32 eV (44%)"}, "vibrations": "estimated", "desorption": {"log10_prefactor_per_second_at_250_C": 17.8, "log10_rate_constant_per_second": {"r²SCAN+rVV10": [10.5, 11.9, 12.8], "rev-vdW-DF2": [12.6, "at once", "at once"], "optB88-vdW": [8.9, 10.6, 11.7], "spread": [3.7, null, null]}}}, "fastest_reaction_by_r²SCAN+rVV10_at_250_C": {"equation": "[C₂H₅O]* + HfCp₂Me₂ → Me* + [C₂H₅O]Hf(C₅H₅)₂Me, where the inhibitor's group is in square brackets", "doubts": ["Some of these results are doubtful; see the notes after them."], "sort": "an attack at the O that anchors the inhibitor, with a ligand going to the face's Cu", "lengths_at_its_top_Å": {"Hf–C, parting": 2.34, "Hf–O, forming": 2.68}, "reaction_energy_with_the_by_product_in_the_gas_eV": {"r²SCAN+rVV10": -0.66, "rev-vdW-DF2": -0.73, "optB88-vdW": -0.64, "spread": "0.09 eV (14%)"}, "desorption_barrier_of_the_by_product_eV": {"r²SCAN+rVV10": 0.71, "rev-vdW-DF2": 0.55, "optB88-vdW": 0.91, "spread": "0.36 eV (51%)"}, "vibrations": "estimated", "log10_prefactor_per_second_at_250_C": 10.9, "notes_on_the_results": {"doubts": ["Its saddle wasn't followed down to the reactants and the products."]}}, "notes_on_the_results": {"doubts": ["The search moved inhibitors by up to 2.5 Å across the face, and the energies include that. No barrier to those moves was calculated, so the layer may block more than this shows."]}}, "HfO₂": {"note": "These take the layer as given, though r²SCAN+rVV10 doesn't show it to stay at 150 or 250 or 350 °C.", "cell": "1.19 nm², with 141 atoms in the slab and its layer, 1×1 k-points and a cutoff of 540 eV", "not_searched": ["The clean face's reaction HfCp₂Me₂ → Hf(C₅H₅)₂Me* + Me* wasn't searched here."], "whole_molecule": {"shortest_distances_Å": {"its H to an inhibitor's H": 2.18}, "height_of_its_Hf_above_the_undisturbed_layer's_highest_heavy_atom_Å": 0.7, "bader_charge_of_the_bound_molecule_e": 0.0, "binding_energy_eV": {"r²SCAN+rVV10": -0.73, "rev-vdW-DF2": -0.65, "optB88-vdW": -0.98, "HSE06-D3(BJ)": -0.83, "ωB97M-V": -0.86, "spread": "0.33 eV (45%)"}, "vibrations": "estimated", "desorption": {"log10_prefactor_per_second_at_250_C": 17.8, "log10_rate_constant_per_second": {"r²SCAN+rVV10": [10.4, 11.9, 12.8], "rev-vdW-DF2": [11.4, 12.7, "at once"], "optB88-vdW": [7.4, 9.4, 10.8], "HSE06-D3(BJ)": [9.2, 10.9, 12.0], "ωB97M-V": [8.9, 10.6, 11.8], "spread": [4.0, 3.3, null]}}}, "other_reactions": [{"equation": "O–H* + HfCp₂Me₂ → O–Hf(C₅H₅)₂Me* + CH₄", "doubts": ["Some of these results are doubtful; see the notes after them."], "r²SCAN+rVV10": {"reaction_energy_with_the_by_product_in_the_gas_eV": -0.11}, "notes_on_the_results": {"doubts": ["Other bonds changed too, or an inhibitor was pushed up, and the energies include that."]}}, {"equation": "O–H* + HfCp₂Me₂ → O–Hf(C₅H₅)Me₂* + CpH", "doubts": ["Its way in between the inhibitors wasn't followed all the way from the gas, and may have a higher point.", "Some of these results are doubtful; see the notes after them."], "r²SCAN+rVV10": {"reaction_energy_with_the_by_product_in_the_gas_eV": 1.2}, "notes_on_the_results": {"doubts": ["Other bonds changed too, or an inhibitor was pushed up, and the energies include that."]}}]}}, "comparison": {"about": "These are calculated steps on ideal slabs, and no forecast of whether or where a film grows, even where the methods agree. A rule that we built on such steps called 22 of 50 published cases of selective deposition rightly (44%), where always saying “no selectivity” gets 25. What follows comes from the same states as the rates above. The precursor's uptake is how often an empty site gains it for at least a second. Where the bound molecule stays that long, every collision is assumed to count, less any that a calculated saddle before that state turns back. Otherwise it's the collisions times the chance of its likeliest reaction that leaves its central atom there. It has a range where a product can fall back or carry that atom off, or where the whole molecule, if it ignored its neighbours, would fill most sites but leaves within a second, as the further step that uses that state up takes a second or no time. Where r²SCAN+rVV10 has a by-product leave within that second, its calculated exit is the further step, and gives no range. By our own criterion the inhibitor stays where a lone molecule takes the layer's form within 100 s at 100 Pa, and then can't return to the gas within a second. A form that loses an H to a metal, or an acidic one to a bare metallic nitride's N or a metal's adsorbed O (whose hop to the metal is assumed), stays instead unless it's over 0.2 eV uphill in free energy, with that H adsorbed or gone as H₂ at 0.1 Pa, and always where we lack the H's energy. The layer is then taken to be complete, unless heat removes one of its molecules, or takes one over the top of a scission on a metal (other than a β hydrogen's), within a second, which may only thin it, and the precursor then has no rate. Nor has it where a form that wouldn't last crosses such a top, or loses one of two fragments other than H, sooner than it returns to the gas. Otherwise, where no form stays the surface is taken to be clean, though a few molecules may still break there, and where only another form does, whose layer wasn't calculated, the precursor has no rate. A layer is full by our own cut-off on what a further molecule gains, and a missing molecule's site is as it was before the inhibitor came. Further bonds, cross-links and reactions of a molecule's leftover ligands are left out, and only a few sorts of loss were searched. A form that has given off a by-product is assumed not to return, though on a hydroxylated oxide it might, by taking a neighbouring OH's proton.", "the_inhibitor's_fate": {"Cu(111)": {"r²SCAN+rVV10": ["reacts too slowly to stay", "thins or decomposes", "thins or decomposes"], "rev-vdW-DF2": ["reacts too slowly to stay", "doesn't stay", "doesn't stay"], "optB88-vdW": ["reacts too slowly to stay", "reacts too slowly to stay", "doesn't stay"]}, "HfO₂": {"r²SCAN+rVV10": ["is thinned by heat", "is thinned by heat", "is thinned by heat"], "rev-vdW-DF2": ["is thinned by heat", "is thinned by heat", "is thinned by heat"], "optB88-vdW": ["is thinned by heat", "is thinned by heat", "is thinned by heat"], "HSE06-D3(BJ)": ["is thinned by heat", "is thinned by heat", "is thinned by heat"], "ωB97M-V": ["is thinned by heat", "is thinned by heat", "is thinned by heat"]}}, "log10_of_the_precursor's_uptake_on_Cu(111)_over_that_on_HfO₂": {"without the inhibitor": {"r²SCAN+rVV10": ["-4.5 to -0.5", "-3.2 to -0.3", "-2.4 to -0.1"], "rev-vdW-DF2": ["-6.7 to -3.0", "-5.1 to -2.3", "-3.9 to -1.8"], "optB88-vdW": ["-9.4 to -4.0", "-6.0 to -3.1", "-4.7 to -2.5"], "spread": [4.9, 2.8, 2.4]}}, "at_250_C": {"the inhibitor": "By r²SCAN+rVV10, on Cu(111) the inhibitor thins or decomposes, and on HfO₂ it is thinned by heat. On Cu(111) the layer's form lasts only if the H that it loses is carried off. On Cu(111) heat removes a better-held molecule of the layer in about 10^-5 s (C₂H₅O* → C₂H₄O + H*, +1.2 eV). What that leaves can differ from the calculated gap. On Cu(111) H₂O removes a better-held molecule of the layer in about 10^-2 s (C₂H₅O* + H₂O → EtOH + OH*, +0.5 eV). What that leaves can differ from the calculated gap. On HfO₂ heat removes a better-held molecule of the layer in about 10^-8 s (C₂H₅O* + H* → EtOH, +1.1 eV), but that uses up the acidic H, and so only thins it. What that leaves can differ from the calculated gap. On HfO₂ H₂O removes a better-held molecule of the layer in about 10^-5 s (C₂H₅O* + H₂O → EtOH + OH*, +0.2 eV). What that leaves can differ from the calculated gap. By rev-vdW-DF2, on Cu(111) it doesn't stay. By optB88-vdW, on Cu(111) it reacts too slowly to stay.", "without the inhibitor": "By r²SCAN+rVV10, on Cu(111) the precursor is taken up by reacting (HfCp₂Me₂ → C₁₂H₁₅Hf* + H*, by C–H scission), at about 10^-2 s⁻¹, or at very roughly 10^1 s⁻¹ if the product of another path (HfCp₂Me₂ → Hf(C₅H₅)₂Me* + Me*), which can fall back, is used up at once. On Cu(111) that holds only if the H that it loses doesn't return, which is unlikely unless it reacts further, as the step is uphill in free energy even with that H gone as H₂. On HfO₂ the precursor is taken up by reacting (O–H* + HfCp₂Me₂ → O–Hf(C₅H₅)₂Me* + CH₄), at about 10^1 s⁻¹. Its calculated uptake is left undecided between the two by r²SCAN+rVV10, but at least tenfold faster on HfO₂ by rev-vdW-DF2 and optB88-vdW."}}, "run_times": {"about": "Measured hours of all the calculations that this pair draws on, most of which other records share. A card is a GPU.", "programs": ["dft", "dft", "PET-MAD-S 1.6.0", "dft-python", "simple-dftd3 1.7"], "r²SCAN+rVV10": {"core_hours": 2404.54, "card_hours": 0.21}, "rev-vdW-DF2": {"core_hours": 253.57}, "optB88-vdW": {"core_hours": 254.08}, "HSE06-D3(BJ)": {"core_hours": 55.56, "card_hours": 0.26}, "ωB97M-V": {"core_hours": 264.4, "card_hours": 0.54}, "searches, and other runs": {"core_hours": 1254.19, "card_hours": 0.41}}}